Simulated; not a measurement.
{"material": "amorphous Zn₂₈Ga₂₇In₂₃Sn₂₂ oxide", "nominal_atomic_percent": {"Ga": 10.93, "In": 9.31, "O": 59.51, "Sn": 8.91, "Zn": 11.34}, "how_its_cells_were_made": "The learned potential PET-MAD-S 1.6 cooled 6 melts of about 99 atoms (starting temperature 3400 to 3800 K) at 76 to 240 K/ps, with its pressure corrected to DFT's, to 45% of their starting temperature, and then to 300 K in a few ps. VASP, in r²SCAN+rVV10 without spin, then relaxed each glass's atoms and volume at 0 K. Springs kept the hot anions from pairing. So fast a quench leaves more disorder than a real glass has, and the composition may really crystallise or unmix.", "cell": "Number 1 of 6. One cell's values scatter about the glass's.", "atoms_in_the_cell": {"Ga": 11, "In": 9, "O": 59, "Sn": 9, "Zn": 11}, "structure": {"method": "A learned potential's quench, last relaxed in r²SCAN+rVV10 by our DFT code.", "cubic_cell_side_angstrom": 10.633, "positions_angstrom": {"Ga": [[9.0, 7.11, 7.8], [7.01, 1.84, 7.04], [10.0, 2.63, 5.98], [9.89, 2.74, 8.78], [7.62, 7.54, 4.92], [8.22, 0.03, 4.57], [2.25, 1.76, 9.31], [1.25, 3.19, 1.21], [10.36, 0.65, 0.57], [2.11, 3.68, 4.48], [5.32, 9.55, 5.68]], "In": [[5.93, 7.01, 7.82], [6.63, 9.65, 2.14], [2.93, 8.56, 7.46], [8.74, 2.25, 2.63], [6.94, 1.58, 10.39], [5.31, 1.66, 4.07], [3.03, 9.0, 3.68], [1.69, 6.0, 2.32], [7.31, 5.72, 2.11]], "O": [[9.19, 6.81, 2.83], [8.36, 3.2, 9.64], [9.38, 1.53, 4.53], [3.74, 2.58, 5.29], [0.64, 7.52, 1.04], [7.29, 5.85, 4.37], [5.79, 10.54, 0.4], [6.65, 0.65, 8.52], [2.55, 3.77, 2.67], [1.45, 9.73, 6.52], [0.22, 3.72, 7.56], [2.8, 2.79, 0.2], [1.45, 7.13, 6.59], [7.2, 0.89, 3.16], [6.57, 8.23, 6.26], [5.47, 5.91, 9.51], [4.58, 1.89, 2.16], [5.15, 5.5, 6.35], [8.65, 4.22, 2.67], [8.99, 1.79, 7.37], [2.28, 7.82, 9.37], [3.38, 5.61, 0.88], [0.55, 4.82, 0.97], [10.39, 6.28, 8.68], [4.17, 10.55, 6.82], [0.22, 1.98, 2.14], [9.01, 4.13, 5.65], [0.75, 5.04, 4.02], [5.03, 10.1, 3.9], [3.37, 6.85, 3.35], [0.18, 9.97, 9.91], [8.63, 1.16, 0.84], [2.96, 5.05, 8.44], [6.1, 3.41, 7.88], [6.53, 2.68, 5.44], [7.7, 8.13, 8.8], [5.92, 3.38, 0.1], [3.9, 8.21, 5.58], [1.09, 2.34, 5.28], [9.93, 9.74, 4.25], [9.33, 6.98, 5.67], [8.56, 9.08, 1.23], [4.72, 8.51, 8.51], [3.27, 9.19, 1.57], [5.46, 4.85, 2.48], [7.06, 0.11, 6.04], [9.56, 8.97, 7.18], [3.43, 2.25, 7.92], [2.36, 0.25, 4.31], [7.69, 5.69, 7.68], [8.11, 5.87, 0.09], [7.57, 8.99, 3.9], [1.02, 7.98, 3.75], [0.42, 2.13, 10.12], [6.27, 7.59, 1.57], [1.2, 1.2, 7.81], [0.64, 10.12, 1.79], [2.59, 4.78, 5.92], [3.02, 0.12, 9.96]], "Sn": [[6.98, 4.62, 9.4], [1.24, 5.41, 7.53], [10.08, 8.56, 2.43], [9.45, 5.33, 4.18], [0.21, 8.43, 5.58], [2.54, 1.06, 6.23], [4.17, 3.89, 7.11], [4.27, 3.72, 1.33], [1.77, 9.08, 0.19]], "Zn": [[4.88, 10.36, 9.01], [10.13, 6.02, 10.62], [7.0, 4.55, 5.91], [0.63, 0.78, 3.68], [0.15, 10.24, 8.03], [3.79, 6.29, 5.15], [7.68, 9.72, 7.67], [3.55, 6.36, 9.77], [3.99, 0.38, 1.13], [4.64, 6.7, 1.92], [7.61, 7.85, 0.04]]}}, "density": {"method": "The volume that VASP's r²SCAN+rVV10 gave after the learned potential's quench.", "known_error": "It was 4% from the measured density (root mean square) in 45 oxide glasses and dense films.", "g_per_cm3": 6.26}, "thermal_conductivity": {"method": "Calculated by the harmonic theory of Allen and Feldman, in r²SCAN+rVV10 without spin, by our plane-wave PAW DFT code. That relaxed the cell's atoms again at its volume, to 0.003 eV/Å, and found its force constants by perturbation theory, at 500 eV and Γ. They were interpolated to 4×4×4 wavevectors, with the long-ranged forces of the Born charges. A mode's diffusivity sums its couplings to the others by the heat flux, and we gave that sum's delta function a Gaussian's standard deviation of 1.1 meV, which is four spacings of the lower half of the modes. The modes have Bose–Einstein statistics, and the structure is frozen at every temperature. Anharmonicity, the long free paths of sound waves, any electrons' heat and a film's interfaces are left out.", "known_error": "It usually reads low, and it failed its check on films. For about 55 bulk oxide glasses at room temperature, it gave a median 0.8 of the measured value, and 0.65 to 1.1 for eight in ten. About a quarter of those were measured as diffusivities, which we multiplied by our own heat capacities. For 19 oxide and nitride films the median was 0.8 too, but that range was 0.5 to 1.6, and it predicted the changes between one laboratory's films no better than assuming none. In–Zn and In–Ga–Zn oxides read 0.45 to 0.75, and no oxide of Hf or Zr could be checked. Other temperatures are nearly unchecked, and the cold values can be much lower still, as Si₃N₄'s was at 100 K.", "at_300_k_w_per_m_k": 0.862, "along_x_y_and_z_at_300_k_w_per_m_k": [0.86, 0.898, 0.83], "by_temperature_w_per_m_k": {"100 K": 0.47, "150 K": 0.628, "200 K": 0.737, "250 K": 0.811, "300 K": 0.862, "400 K": 0.924, "500 K": 0.957, "600 K": 0.976}}, "dielectric_response": {"method": "Perturbation theory in r²SCAN+rVV10 by our DFT code, on a shifted 2×2×2 mesh, with the ions' part from the harmonic modes at Γ. One soft mode can dominate that part in a cell.", "known_error": "These weren't themselves checked against measurements. In 356 oxide cells both constants were a median 2% above those of a method in VASP, whose static constant erred by about 25% against measured oxides. That one was 1.6 to 1.8 times too high for five of nine films with much La or Zr, and only 0.4 to 0.6 of the four highest measured constants, those of Nb₂O₅, SrTa₂O₆, LaLuO₃ and a bismuth borate.", "electronic_dielectric_constant": 4.18, "static_dielectric_constant": 14.4, "mean_born_charges_e": {"Ga": 3.03, "In": 3.26, "O": -2.08, "Sn": 4.02, "Zn": 2.18}}, "notes_on_the_results": {"remarks": ["1 of the 6 melts showed Bragg peaks at first, and ended amorphous only when cooled again, faster."]}, "run_times": ["r²SCAN+rVV10 relaxation, perturbation theory with a field and Allen–Feldman sums in our DFT code (99 atoms): 512 s on 16 vCPUs (AMD EPYC)."]}